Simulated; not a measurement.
{"formula": "Ba2YV3O8", "space_group": "Pmmm", "property": "magnetic moments under pressure", "method": {"name": "r²SCAN+U (U = 1 eV on V), from cells of slightly less and more volume with the shape and atoms relaxed, at 0 K", "program": "dft", "known_error": "In our tests of r²SCAN on three strongly magnetic metals, the net moment's fall with pressure was within 12% of the measured one in two of them, but three times too small in YFe₂, and in 29 crystals whose d ln m/d ln V was 1 or more, another meta-GGA found no magnetic order in half, and typically differed by a factor of two in the rest."}, "notes": ["The remaining notes are on the crystal's structure and ground state.", "r²SCAN+U can choose the wrong magnetic order, or give one to a crystal that really has none."], "caution": "Some of these results are doubtful; see the notes after them.", "values": {"hydrostatic_bulk_modulus_GPa": 132}, "structure": {"cell": {"a": 3.843, "b": 4.055, "c": 11.725}, "sites": [["Ba", "2q", 0, 0, 0.3347], ["Y", "1a", 0, 0, 0], ["V", "1h", 0.5, 0.5, 0.5], ["V", "2t", 0.5, 0.5, 0.1599], ["O", "1d", 0.5, 0, 0.5], ["O", "1g", 0, 0.5, 0.5], ["O", "2r", 0, 0.5, 0.1144], ["O", "2s", 0.5, 0, 0.1227], ["O", "2t", 0.5, 0.5, 0.3157]], "relaxed_in": "r²SCAN+U (U = 1 eV on V)", "starting_structure": "a calculated one from the Materials Project"}, "ground_state": {"method": "r²SCAN+U", "program": "dft", "energy_above_hull_meV_per_atom": 38, "magnetic_order": "antiferromagnetic"}, "notes_on_the_results": {"notes": ["With 2% less and more volume (steps of 0.02 in ln V), and the shape and atoms relaxed, in the same magnetic order, the pressure changes by +2.66 and −2.63 GPa, which is a bulk modulus of 132 GPa. Each 1% of volume changes a by 0.17%, b by 0.30% and c by 0.52%.", "The integral of the spin density's size, which is 0.42 μB per atom, changes by −1.43% when squeezed and by +0.90% when stretched, so d ln m/d ln V is 0.58.", "Its elastic constants didn't settle whether the structure is mechanically stable, and these results are for it with its symmetry kept.", "The remaining notes are on the crystal's structure and ground state.", "The crystal's relaxation began in space group Cmmm with 28 atoms in the primitive cell, and ended within 0.03 Å of the higher symmetry of space group Pmmm.", "The lowest calculated mixture of competing phases rests on the fitted energy of V, with which that metal's compounds are usually off by 0.1 eV for each of its atoms, and seldom by over 0.3. Alloys and other metal-rich compounds of V are left out in r²SCAN+U, and one of them might lower the mixture.", "The crystal comes out as a metal with its U, which suits insulators: a U favours moments, and an order of charges or orbitals that would open a gap can be missed."]}, "run_times": {"this_property": ["r²SCAN+U relaxation in a fixed cell, 8 runs (56 atoms, 144 k-points, spin-polarised): from 2.0 min (1 step) to 5.1 min (5 steps) on 16 vCPUs, summing to 31 min."]}}